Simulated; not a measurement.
{"material": "amorphous SiO₂/largely crystalline HfO₂ with an oxide layer of 50% Sc and 50% W", "family": "dipole layers between amorphous silica and largely crystalline hafnia", "design": {"dopant": "W", "codopant": "Sc", "share": 50}, "added_cations_1e14_per_cm2": {"Sc": 3.63, "W": 3.63}, "method": "Learned potentials made this structure. NEP89 quenched the two films, and PET-MAD relaxed them, and then, with every mass set to 25 u, melted the middle of the stack at 5000 K, held it at 3200 K for 4.5 ps, cooled it to 1400 K in 9 ps and then to 100 K, and relaxed it. r²SCAN at 500 eV (PAW, Γ point, dipole correction) then relaxed it for up to 12 steps, towards 0.12 eV/Å. Atoms tagged 0 stayed where the potentials put them, and those tagged 2 moved as one body. The undoped stacks' and crystalline oxides' values were calculated beforehand in the DFT code, with the same PAW files. A threshold shift is the vacuum step of a blank, which is the same stack with a layer of HfO₂, less this stack's.", "check_against_measurements": "This method missed its check: for six elements, differences between mean shifts were 0.32 V off, where 0.25 was allowed and predicting no change gives 0.44. That supports a large change's direction, and not its size. The other quantities are unchecked. Measured with Sc alone, in other stacks: −0.05 V for a whole film of its oxide, with fixed charge taken out (Adachi et al., ECS Transactions 11(4), 157, 2007). No measured shift was compared for W.", "limits": "There is no silicon channel, gate metal or fixed charge, and the layer was put at the interface by hand. The potentials have no explicit long-range electrostatics. PET-MAD's energies favour large dipoles more than r²SCAN's do, so it probably exaggerates differences between layers. The slab's free faces can set its gap. The melt's height is fixed by an assumed volume for each oxide, which the added thickness mostly repeats.", "note": "This is one small glass. Its step scatters from glass to glass by 0.6 to 1.2 V, depending on the layer, so only the mean of many is a prediction. A state's shares are as the DFT code divides it among the atoms, and another division would give other shares.", "zero_of_the_shifts": "The blank only adds HfO₂ to HfO₂, which should shift nothing, yet its vacuum step lies 0.26 ± 0.05 V from that of the stack with no layer, for an unknown cause. So the zero of these shifts is unsure by about that much, and those from the blank were mostly more negative than the measured ones. This layer's mean shift is negative from the blank and positive from the stack with no layer, so the calculation doesn't show which way it moves a threshold.", "threshold_shift_of_all_cells_V": {"mean": -0.121, "standard_error": 0.074, "cells": 128, "mean_from_the_stack_with_no_layer": 0.144}, "r2SCAN": {"vacuum_step_hafnia_less_silica_eV": -0.636, "slab_gap_eV": 2.986, "highest_filled_state_shares": {"Si": 0.0, "O": 0.96, "Hf": 0.02, "Sc": 0.01, "W": 0.01}, "lowest_empty_state_shares": {"Si": 0.0, "O": 0.37, "Hf": 0.05, "Sc": 0.01, "W": 0.57}, "threshold_shift_V": -0.969, "largest_force_left_eV_per_angstrom": 0.108, "dopants": {"Sc": {"effective_coordination_number": 4.58, "oxygen_bond_angstrom": 2.045, "share_of_its_oxygens_on_Si": 0.4, "share_of_its_oxygens_on_Hf": 0.53}, "W": {"effective_coordination_number": 4.54, "oxygen_bond_angstrom": 1.842, "share_of_its_oxygens_on_Si": 0.05, "share_of_its_oxygens_on_Hf": 0.68}}, "Si_O_Si_bridges": 44, "oxygens_on_one_Si": 8, "O_O_bonds": 0}, "structure_from_the_learned_potentials": {"cell_angstrom": [10.5, 10.5, 30.0], "elements": "Si Si O O Si O O Si O Si Si Si O O O O Si Si O O O O Si O O O O O Si O Si O O O O O Si O Si O Si O O O O O O O O O Si O Si Si Si Si O Si O O O O O Si Si O O O O O O Si O Hf O Hf O O O O O O O O O Hf O Hf Hf O O O O O O Hf Hf O Hf Hf O O O O O O Hf Hf O Hf Hf Hf O O Hf O Hf O O Hf O Hf O O Hf Hf O Hf O O O O O O Hf O O O O Hf O Hf O O O Sc O O W O Sc O O O O W W O O O O O O O Sc O W Sc O O", "tags": "01100001000110100010110101011010010101101011100000010111000111101101010122212111112121121221121211112112222111212221222222221211222111221122111111111111111111111111111111", "positions_angstrom": [[4.136, 7.156, 6.453], [6.647, 9.727, 12.356], [7.752, 2.34, 11.01], [8.192, 3.64, 8.771], [0.783, 10.255, 6.105], [3.46, 0.611, 9.137], [5.888, 6.121, 8.671], [3.817, 8.671, 11.668], [10.328, 5.417, 8.05], [1.398, 2.364, 6.598], [1.23, 7.497, 6.024], [8.334, 10.079, 15.064], [7.887, 9.327, 11.305], [1.045, 3.868, 6.174], [2.962, 2.486, 10.5], [9.166, 0.664, 8.97], [3.33, 0.616, 7.529], [4.938, 7.411, 9.068], [5.33, 5.61, 15.073], [4.761, 0.127, 6.99], [5.197, 3.255, 11.29], [6.429, 4.919, 12.636], [5.347, 4.935, 7.649], [3.279, 10.23, 11.455], [4.253, 4.158, 8.558], [7.262, 9.803, 13.858], [7.31, 9.97, 7.206], [1.185, 6.606, 10.154], [8.826, 8.005, 10.958], [4.71, 5.647, 6.334], [8.717, 3.397, 10.277], [0.608, 2.029, 7.979], [0.932, 1.259, 5.469], [1.064, 0.6, 10.255], [3.703, 7.352, 8.012], [3.456, 4.333, 13.518], [5.804, 9.42, 7.274], [5.568, 1.953, 9.41], [7.889, 5.546, 12.262], [8.168, 1.87, 6.824], [0.018, 1.471, 9.374], [9.794, 10.191, 6.701], [0.539, 2.725, 14.515], [6.06, 0.667, 11.843], [2.442, 7.936, 12.192], [0.265, 6.257, 5.58], [1.03, 7.616, 7.653], [5.348, 8.243, 6.206], [2.071, 10.156, 7.123], [5.714, 8.797, 8.778], [7.937, 3.423, 7.198], [10.19, 2.76, 10.274], [8.584, 0.428, 7.448], [2.65, 0.847, 10.469], [4.376, 3.061, 9.826], [1.108, 7.075, 11.739], [6.418, 3.913, 7.021], [10.377, 4.962, 6.487], [2.784, 7.264, 5.596], [4.256, 7.6, 10.502], [9.42, 7.622, 9.449], [7.714, 6.914, 11.433], [9.088, 3.204, 16.262], [0.256, 6.779, 8.818], [6.21, 1.973, 10.934], [10.196, 7.97, 11.893], [2.973, 2.084, 6.9], [8.767, 4.674, 11.222], [0.846, 8.879, 5.254], [0.907, 5.866, 12.775], [8.918, 4.305, 6.243], [10.018, 2.054, 15.589], [3.604, 0.333, 24.682], [10.223, 7.33, 23.219], [6.09, 2.081, 22.919], [8.672, 5.54, 20.54], [6.087, 5.58, 22.926], [4.809, 7.32, 21.072], [4.466, 2.638, 18.72], [7.595, 3.781, 20.776], [7.293, 5.573, 18.921], [7.413, 0.072, 20.381], [0.838, 9.079, 22.926], [0.38, 7.38, 17.666], [0.836, 5.581, 22.932], [1.085, 7.868, 19.599], [9.992, 2.191, 19.262], [2.31, 2.081, 24.311], [6.635, 10.474, 18.41], [8.852, 3.829, 24.687], [8.813, 2.086, 22.723], [9.366, 8.787, 15.182], [9.795, 0.296, 21.164], [3.566, 2.088, 22.727], [7.082, 1.975, 18.968], [10.223, 3.831, 23.216], [3.534, 2.191, 20.581], [2.226, 7.413, 21.244], [1.021, 0.331, 18.366], [8.487, 1.835, 20.582], [6.088, 9.08, 22.923], [7.493, 7.272, 20.814], [10.17, 4.038, 21.082], [3.564, 9.079, 22.73], [3.601, 3.83, 24.685], [8.81, 5.58, 22.73], [2.309, 5.579, 24.315], [3.636, 9.045, 20.617], [5.296, 0.818, 16.969], [8.704, 9.037, 20.583], [2.309, 9.079, 24.314], [1.401, 5.754, 17.235], [8.852, 0.333, 24.677], [8.85, 7.33, 24.689], [7.558, 9.079, 24.311], [3.13, 7.664, 18.97], [10.226, 0.331, 23.21], [6.411, 3.829, 24.736], [3.561, 5.58, 22.729], [7.56, 2.081, 24.307], [3.6, 7.33, 24.684], [4.976, 0.331, 23.212], [6.413, 0.332, 24.737], [1.161, 3.829, 24.743], [3.243, 5.802, 20.592], [7.558, 5.579, 24.314], [8.669, 6.506, 16.409], [6.072, 3.889, 19.398], [1.163, 0.332, 24.737], [1.16, 7.332, 24.746], [6.41, 7.331, 24.739], [2.907, 6.723, 16.393], [4.367, 0.442, 21.083], [1.85, 9.744, 20.043], [4.972, 3.83, 23.211], [8.812, 9.077, 22.728], [2.236, 3.85, 20.718], [4.779, 5.532, 19.241], [0.838, 2.082, 22.923], [4.973, 7.328, 23.213], [6.2, 3.879, 17.241], [5.986, 7.267, 19.325], [10.029, 7.315, 20.867], [1.524, 5.689, 19.376], [0.267, 1.138, 16.743], [8.32, 4.708, 17.178], [7.757, 10.05, 16.622], [1.876, 1.858, 19.425], [0.735, 3.604, 19.49], [3.371, 3.004, 16.242], [9.025, 8.332, 17.237], [3.998, 9.018, 15.358], [9.717, 4.822, 18.792], [5.328, 7.774, 17.354], [0.634, 5.465, 15.434], [5.196, 4.377, 13.921], [4.934, 2.576, 16.82], [2.43, 9.679, 17.45], [4.825, 3.706, 21.073], [5.267, 8.828, 12.427], [5.613, 2.885, 14.885], [5.229, 9.33, 19.298], [7.638, 8.588, 18.71], [10.07, 9.401, 18.896], [9.75, 6.78, 14.706], [8.613, 5.722, 13.654], [3.663, 8.315, 16.876], [1.425, 4.339, 13.964], [9.061, 0.978, 14.773], [1.329, 3.78, 17.782]]}, "structure_after_r2SCAN": {"cell_angstrom": [10.5, 10.5, 30.0], "elements": "Si Si O O Si O O Si O Si Si Si O O O O Si Si O O O O Si O O O O O Si O Si O O O O O Si O Si O Si O O O O O O O O O Si O Si Si Si Si O Si O O O O O Si Si O O O O O O Si O Hf O Hf O O O O O O O O O Hf O Hf Hf O O O O O O Hf Hf O Hf Hf O O O O O O Hf Hf O Hf Hf Hf O O Hf O Hf O O Hf O Hf O O Hf Hf O Hf O O O O O O Hf O O O O Hf O Hf O O O Sc O O W O Sc O O O O W W O O O O O O O Sc O W Sc O O", "tags": "01100001000110100010110101011010010101101011100000010111000111101101010122212111112121121221121211112112222111212221222222221211222111221122111111111111111111111111111111", "positions_angstrom": [[4.136, 7.156, 6.453], [6.721, 9.834, 12.203], [7.738, 2.578, 11.097], [8.192, 3.64, 8.771], [0.783, 10.255, 6.105], [3.46, 0.611, 9.137], [5.888, 6.121, 8.671], [3.881, 8.745, 11.633], [10.328, 5.417, 8.05], [1.398, 2.364, 6.598], [1.23, 7.497, 6.024], [8.571, 10.299, 14.722], [7.937, 9.52, 11.093], [1.045, 3.868, 6.174], [2.939, 2.514, 10.458], [9.166, 0.664, 8.97], [3.33, 0.616, 7.529], [4.938, 7.411, 9.068], [5.391, 5.833, 14.615], [4.761, 0.127, 6.99], [5.136, 3.31, 11.32], [6.491, 5.127, 12.213], [5.347, 4.935, 7.649], [3.323, 10.296, 11.454], [4.253, 4.158, 8.558], [7.411, 9.898, 13.654], [7.31, 9.97, 7.206], [1.201, 6.645, 10.138], [8.897, 8.208, 10.818], [4.71, 5.647, 6.334], [8.763, 3.505, 10.271], [0.608, 2.029, 7.979], [0.932, 1.259, 5.469], [1.066, 0.603, 10.245], [3.703, 7.352, 8.012], [3.49, 4.582, 13.116], [5.804, 9.42, 7.274], [5.594, 2.044, 9.426], [7.994, 5.721, 12.101], [8.168, 1.87, 6.824], [0.013, 1.48, 9.378], [9.794, 10.191, 6.701], [0.713, 2.899, 14.142], [6.085, 0.769, 11.786], [2.491, 8.033, 12.154], [0.265, 6.257, 5.58], [1.03, 7.616, 7.653], [5.348, 8.243, 6.206], [2.071, 10.156, 7.123], [5.714, 8.797, 8.778], [7.937, 3.423, 7.198], [10.188, 2.768, 10.276], [8.584, 0.428, 7.448], [2.648, 0.876, 10.466], [4.356, 3.091, 9.831], [1.136, 7.257, 11.665], [6.418, 3.913, 7.021], [10.377, 4.962, 6.487], [2.784, 7.264, 5.596], [4.256, 7.608, 10.497], [9.459, 7.706, 9.342], [7.825, 7.128, 11.349], [9.266, 3.414, 15.887], [0.256, 6.779, 8.818], [6.234, 2.102, 10.948], [10.276, 8.23, 11.735], [2.973, 2.084, 6.9], [8.916, 4.883, 11.054], [0.846, 8.879, 5.254], [0.815, 6.131, 12.755], [8.918, 4.305, 6.243], [10.172, 2.257, 15.213], [3.9, 0.699, 24.276], [10.52, 7.697, 22.813], [6.386, 2.448, 22.513], [8.95, 5.894, 20.141], [6.384, 5.947, 22.52], [5.103, 7.684, 20.647], [4.734, 2.99, 18.328], [7.875, 4.143, 20.384], [7.564, 5.902, 18.515], [7.701, 0.434, 19.976], [1.135, 9.445, 22.52], [0.656, 7.719, 17.322], [1.133, 5.948, 22.526], [1.365, 8.236, 19.238], [10.285, 2.526, 18.857], [2.607, 2.448, 23.905], [6.918, 10.822, 18.014], [9.149, 4.196, 24.281], [9.11, 2.453, 22.317], [9.623, 9.03, 14.821], [10.08, 0.659, 20.757], [3.862, 2.454, 22.321], [7.361, 2.349, 18.577], [10.52, 4.197, 22.81], [3.823, 2.544, 20.19], [2.542, 7.78, 20.844], [1.258, 0.69, 18.011], [8.778, 2.196, 20.183], [6.385, 9.446, 22.518], [7.768, 7.609, 20.406], [10.456, 4.384, 20.685], [3.861, 9.445, 22.324], [3.898, 4.197, 24.279], [9.107, 5.946, 22.324], [2.606, 5.946, 23.91], [3.926, 9.411, 20.207], [5.574, 1.163, 16.586], [8.97, 9.386, 20.192], [2.606, 9.446, 23.908], [1.729, 6.14, 16.922], [9.149, 0.7, 24.271], [9.147, 7.697, 24.283], [7.855, 9.446, 23.906], [3.394, 8.027, 18.54], [10.523, 0.698, 22.804], [6.708, 4.196, 24.331], [3.858, 5.946, 22.323], [7.857, 2.448, 23.901], [3.897, 7.696, 24.278], [5.273, 0.698, 22.806], [6.71, 0.699, 24.331], [1.458, 4.196, 24.337], [3.543, 6.149, 20.204], [7.855, 5.946, 23.908], [8.905, 6.824, 16.112], [6.356, 4.237, 19.003], [1.46, 0.698, 24.331], [1.457, 7.699, 24.34], [6.707, 7.698, 24.333], [3.117, 7.157, 15.932], [4.672, 0.803, 20.674], [2.133, 10.106, 19.662], [5.269, 4.197, 22.806], [9.109, 9.443, 22.323], [2.532, 4.201, 20.336], [5.043, 5.882, 18.818], [1.135, 2.449, 22.518], [5.27, 7.695, 22.807], [6.456, 4.211, 16.811], [6.254, 7.613, 18.885], [10.312, 7.672, 20.491], [1.805, 6.048, 19.028], [0.428, 1.351, 16.355], [8.62, 4.996, 16.803], [8.051, 10.362, 16.282], [2.16, 2.201, 19.062], [1.031, 3.945, 19.112], [3.611, 3.376, 15.867], [9.323, 8.64, 16.884], [4.205, 9.423, 14.934], [10.008, 5.154, 18.403], [5.578, 8.159, 16.92], [0.763, 5.668, 15.276], [5.248, 4.58, 13.488], [5.179, 2.919, 16.44], [2.681, 10.075, 17.073], [5.113, 4.071, 20.668], [5.376, 8.897, 12.287], [5.766, 3.13, 14.453], [5.51, 9.685, 18.882], [7.912, 8.925, 18.332], [10.342, 9.737, 18.536], [9.925, 6.981, 14.369], [8.617, 5.847, 13.543], [3.908, 8.721, 16.462], [1.567, 4.553, 13.811], [9.234, 1.207, 14.338], [1.66, 4.133, 17.433]]}, "run_times": ["melt and quench of 2 cells with the learned potential PET-MAD, 64 runs (170 atoms): 4,254 to 5,451 s each on 4 vCPUs (AMD EPYC).", "r²SCAN relaxation, 128 runs (170 atoms): 150 to 1,060 s each on 16 vCPUs (AMD EPYC, Intel Xeon).", "HSE06 single point, 4 runs (170 atoms): 448 to 1,343 s each on 16 vCPUs (AMD EPYC, Intel Xeon)."]}